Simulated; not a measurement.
{"formula": "KBS2", "space_group": "R-3c", "property": "relaxed structure and formation energy", "method": {"name": "r²SCAN", "program": "our DFT code", "known_error": "On compounds other than oxides and halides in our tests, it missed measured formation enthalpies by 0.06 eV per atom and volumes by 1.6% on average. Its competing phases and elements may have used one too. Put on one zero, their energies agreed within 0.13 meV per atom in nine of ten, but about one magnetic run in fifty ended in another state."}, "notes": ["A learned potential took the relaxation's first steps, and DFT finished it. No distortion of lower symmetry was looked for, except any that an order of spins or orbitals brings, so the crystal may be unstable against one.", "The hull is built from a list of measured and predicted phases of these elements, in the same method. Most of those were relaxed by a learned potential and then loosely by DFT, which in a few left the potential's cell as it was.", "A label such as S1 counts that element's sites, in the structure's order.", "The formation energy is relative to bcc K, α-rhombohedral B and orthorhombic S₈.", "The gap in r²SCAN is typically 20 to 30% too narrow, by our tests."], "structure": {"cell": {"a": 15.622, "c": 8.484}, "sites": [["K", "18e", 0.4509, 0, 0.25], ["B", "18e", 0.1152, 0, 0.25], ["S", "18e", 0.2285, 0, 0.25], ["S", "18e", 0.8806, 0, 0.25]], "relaxed_in": "r²SCAN", "before_relaxation": {"source": "a measured one from the Crystallography Open Database", "space_group": "R-3c", "cell": {"a": 15.52, "c": 8.424}, "sites": [["K", "18e", 0.4501, 0, 0.25], ["B", "18e", 0.1138, 0, 0.25], ["S", "18e", 0.2282, 0, 0.25], ["S", "18e", 0.8808, 0, 0.25]]}}, "values": {"formation_energy_eV_per_atom": -1.021, "energy_above_hull_meV_per_atom": 0, "cohesive_energy_eV_per_atom": 4.26, "band_gap_eV": 3.06, "gap_is_direct": true, "least_direct_gap_eV": 3.06, "density_g_per_cm3": 1.9, "volume_Å3_per_atom": 24.9, "magnetic_order": "none", "dimensions_of_bonding": 3, "is_polar": false, "nearest_neighbours_Å": {"B–S": 1.77, "K–S": 3.23}, "neighbours": {"K": "7 S at 3.23 to 3.47 Å", "B": "3 S (1 at 1.77 and 2 at 1.83 Å)", "S1": "1 B at 1.77 Å and 5 K (2 at 3.24, 2 at 3.32 and 1 at 3.47 Å)", "S2": "2 B at 1.83 Å (116° apart) and 2 K at 3.23 Å"}, "shortest_distances_of_other_pairs_Å": {"K–B": 3.67}, "lowest_mixture_of_other_formulas": [{"formula": "K2B4S7", "space_group": "P-1", "share_of_atoms": 0.65, "formation_energy_eV_per_atom": -0.832, "structure_is_by_analogy": true}, {"formula": "K3BS3", "space_group": "P2_1/c", "share_of_atoms": 0.35, "formation_energy_eV_per_atom": -1.228, "structure_is_from": "the Materials Project"}], "energy_above_that_mixture_meV_per_atom": -51}, "measured": ["Measured at an unlisted temperature: a = 15.520 Å and c = 8.424 Å (Püttmann et al., Phosphorus, sulfur, and silicon and the related elements, 1992; COD 1510923). The relaxed volume is 2.0% larger. In the measured cell, the relaxed fractional coordinates put every atom within 0.03 Å of its measured place.", "Measured: volume 24.41 Å³/atom (diffraction)."], "notes_on_the_results": {"notes": ["Through its 3 S, B shares corners with 2 B (B–S–B 116°). That count leaves out K.", "An estimate puts this formula's other structure higher. It rests on a stored DFT result in ABINIT's r²SCAN, shifted by a fit to the scale of our DFT code's r²SCAN. Only the shift depends on a structure that a learned potential relaxed. The nearest is in space group Immm, and is estimated to lie about 125 meV per atom higher.", "The relaxed crystal is itself among the listed phases, one from the Materials Project, and the Materials Project or the COD lists a sample in its space group.", "No moments survive from a start with parallel spins.", "The band gap is direct, at Γ. The conduction bands are as low at a point near k = (0.33, 0, 0.13), to within 0.01 eV. Here k is in the reciprocal axes of the conventional cell."]}, "run_times": {"relaxation_and_ground_state": ["Our DFT code, r²SCAN single point, 2 runs (24 atoms): 20 s (80 k-points) and 21 s (3×3×3 k-mesh, spin-polarised) on 4 vCPUs (AMD EPYC).", "Our DFT code, r²SCAN relaxation (24 atoms, 3×3×3 k-mesh, 5 steps): 8 s on 16 vCPUs (AMD EPYC).", "Our DFT code, r²SCAN single point with band energies, 2 runs (24 atoms, 3×3×3 k-mesh): 8 s (bands at 15 k-points) and 12 s (bands at 38 k-points) on 16 vCPUs (AMD EPYC).", "Together these used 10 vCPU-minutes."]}}